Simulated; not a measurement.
{"formula": "KTl", "space_group": "P6_3/mmc", "property": "Seebeck coefficient against doping and temperature", "of": {"carriers": "electrons"}, "method": {"name": "Boltzmann equation at a constant relaxation time, on r²SCAN's bands with spin–orbit coupling", "program": "The DFT code and BoltzTraP2 26.3.1", "known_error": "In our tests on six undoped semimetals at 300 K, it had the wrong sign in four, and missed the measured coefficients by 9 to 177 μV/K. In later tests with the DFT code on ScAs and WSi₂, whose bands overlap by over 1 eV, it had the right signs, and missed their small coefficients by up to 7 μV/K. In our tests on 18 doped crystals with gaps under 1 eV in r²SCAN, it missed 76 measured coefficients by 24 μV/K in the median, and nine in ten by under 100. Our checks add no k-points between the lines that a note describes, so a value can occasionally be off by several times what they show, above all where many bands cross near an edge, as in a supercell."}, "notes": ["Each mass is that of one parabolic band with as many electrons and the same conductivity or Seebeck coefficient. Those are of the electrons alone, and count the undoped crystal's own among them.", "The values without an axis are for grains of all orientations side by side.", "While one sign of carrier conducts, the coefficient depends on how the relaxation time changes with energy, and not on its length. The second set of values has scattering in proportion to the density of states, which in doped crystals missed measurements by more, nearly always falling short, and sometimes had the wrong sign. Among undoped semimetals it had the measured sign in CoSi, NbP, NbAs, TaAs and ScAs, but on r²SCAN's bands not in Fe₂VAl.", "Doping only moves the Fermi level in the static crystal's bands, which is crude at 10²¹ per cm³. Phonon drag and polarons are left out, and whether the crystal can be so doped or so heated isn't calculated.", "The remaining notes are on the crystal's structure and ground state.", "A real form can lie above another if it is made at high pressure or temperature. DFT can also misrank two forms, as r²SCAN puts rutile above anatase, and hcp Co above bcc."], "caution": "Some of these results are doubtful; see the notes after them.", "values": {"net_doping_per_cm3": [1e+18, 1e+19, 1e+20, 1e+21], "seebeck_coefficient_microvolt_per_K": {"300 K": [20, -17, -76, -64], "600 K": [10, -1, -87, -103], "900 K": [-2, -7, -56, -131]}, "seebeck_coefficient_with_scattering_by_density_of_states_microvolt_per_K": {"300 K": [-30, -37, -29, -22], "600 K": [-20, -22, -28, -16], "900 K": [-4, -5, -12, -23]}, "seebeck_coefficient_by_axis_microvolt_per_K": {"a": {"300 K": [16, -21, -72, -59], "600 K": [9, -1, -79, -99], "900 K": [-1, -5, -50, -130]}, "c": {"300 K": [89, 42, -138, -78], "600 K": [15, -4, -160, -116], "900 K": [-10, -18, -86, -137]}}, "conductivity_over_relaxation_time_1e18_per_ohm_m_s": {"300 K": [3.2, 3.3, 8.0, 45], "600 K": [8.0, 8.0, 9.4, 43], "900 K": [14, 14, 15, 42]}, "conductivity_over_relaxation_time_by_axis_1e18_per_ohm_m_s": {"a": {"300 K": [4.5, 4.6, 11, 53], "600 K": [11, 11, 13, 51], "900 K": [19, 19, 19, 50]}, "c": {"300 K": [0.58, 0.55, 1.4, 31], "600 K": [2.4, 2.4, 3.0, 27], "900 K": [6.2, 6.2, 6.5, 25]}}, "undoped_seebeck_coefficient_microvolt_per_K": {"300 K": 25, "600 K": 11, "900 K": -1}, "undoped_seebeck_coefficient_with_scattering_by_density_of_states_microvolt_per_K": {"300 K": -29, "600 K": -19, "900 K": -4}, "undoped_seebeck_coefficient_by_axis_microvolt_per_K": {"a": {"300 K": 20, "600 K": 10, "900 K": 0}, "c": {"300 K": 94, "600 K": 17, "900 K": -9}}, "undoped_conductivity_over_relaxation_time_1e18_per_ohm_m_s": {"300 K": 3.2, "600 K": 8.0, "900 K": 14}, "undoped_conductivity_over_relaxation_time_by_axis_1e18_per_ohm_m_s": {"a": {"300 K": 4.5, "600 K": 11, "900 K": 19}, "c": {"300 K": 0.59, "600 K": 2.4, "900 K": 6.2}}, "undoped_carriers_of_each_sign_per_cm3": {"300 K": 1.7e+19, "600 K": 6e+19, "900 K": 1.4e+20}, "fermi_level_above_the_conduction_band_bottom_eV": {"300 K": [0.02, 0.03, 0.1, 0.29], "600 K": [0.03, 0.03, 0.08, 0.27], "900 K": [0.03, 0.03, 0.06, 0.24]}, "conductivity_mass_in_electron_masses": {"300 K": [0.29, 0.29, 0.36, 0.62], "600 K": [0.41, 0.41, 0.45, 0.65], "900 K": [0.54, 0.54, 0.56, 0.69]}, "seebeck_mass_in_electron_masses": {"300 K": [0.63, 0.63, 0.61, 2.2], "600 K": [0.84, 0.85, 0.95, 1.9], "900 K": [1.3, 1.3, 1.3, 1.8]}, "highest_power_factor_over_relaxation_time_1e10_W_per_m_K2_s": {"300 K": 19, "600 K": 46, "900 K": 71}, "doping_at_that_power_factor_per_cm3": {"300 K": 8e+20, "600 K": 1e+21, "900 K": 1e+21}, "seebeck_coefficient_at_that_power_factor_microvolt_per_K": {"300 K": -70, "600 K": -103, "900 K": -131}, "overlap_of_these_bands_eV": 0.04}, "structure": {"cell": {"a": 5.372, "c": 12.526}, "sites": [["K", "4f", "1/3", "2/3", 0.5913], ["Tl", "2b", 0, 0, 0.25], ["Tl", "2c", "1/3", "2/3", 0.25]], "relaxed_in": "r²SCAN", "starting_structure": "a calculated one from the Materials Project"}, "ground_state": {"method": "r²SCAN", "program": "dft", "energy_above_hull_meV_per_atom": 35, "magnetic_order": "none"}, "notes_on_the_results": {"notes": ["The undoped crystal's own electrons and holes change the coefficient by 10 μV/K or more up to 10¹⁹ per cm³ at 300 K, up to 10²⁰ at 600 K and up to 10²⁰ at 900 K, and the second set's often at heavier doping and lower temperature too. Those values, of which some even have their sign reversed, hang on the overlap, and on giving electrons and holes the same relaxation time. r²SCAN can close a real gap.", "The bands have an overlap of 0.04 eV, against an overlap of 0.06 eV without spin–orbit coupling. A narrow gap or an overlap can change much with the method, and these results with it.", "The sums count the calculated bands' states within 1.2 eV of the band edges, with BoltzTraP2's limit on the Fermi function's argument (fd._FD_XMAX) set to 60. For the second set, our script finds the mean squared velocity at each energy in bins of 0.005 meV, on up to eight randomly shifted k-meshes.", "BoltzTraP2 interpolated the bands from 332 k-points that symmetry leaves distinct, and misses further points near the edges by about 2 meV. The crystal's lattice planes lie up to 12.5 Å apart, so each k-point near a band edge was put on a line of 12 across the zone, at right angles to those planes. As a check, the sums were repeated with lines of half as many, and with a Fourier series that is smoother from one line to the next, and on a coarser mesh of the interpolated bands, each time with other random shifts. That changes the given tables of Seebeck coefficients and conductivities by 4% or less, with a coefficient's size taken as at least 86 μV/K and at most 500.", "If the real crystal has a gap, even HSE06 may leave it too narrow or closed, since the structure was relaxed without one, which can move the bonds that set it.", "The undoped values hang on the overlap, and the coefficient above all on the assumption that electrons and holes have the same relaxation time. At 300 and 600 K the two sets disagree even in its sign, so the bands alone don't settle it.", "The highest power factor is sought among the dopings of 10¹⁷ to 10²¹ per cm³ that give the coefficient the carriers' own sign, and leave the Fermi level within 0.5 eV of the overlap. At 600 and 900 K it is still rising at one of those limits. At 300 K its coefficient is under 100 μV/K in size, so the carriers' own conduction of heat would leave a poor thermoelectric.", "The remaining notes are on the crystal's structure and ground state.", "The crystal lies 35 meV per atom above another structure of this formula, one from the Materials Project in space group Cmce.", "The ground state's bands, in r²SCAN, touch or overlap only slightly, and that functional can close a real gap.", "Spin–orbit coupling takes the ground state's density of states at the Fermi level from 0.15 to 0.07 per eV per atom."]}, "run_times": {"this_property": ["r²SCAN+SOC single point with band energies, 4 runs (8 atoms, 256 k-points): from 13 s (bands at 21 k-points) to 32 s (bands at 81 k-points) on 16 vCPUs (Intel Xeon), summing to 92 s.", "r²SCAN+SOC single point with band energies (8 atoms, 256 k-points, bands at 162 k-points): 38 s on 16 vCPUs (Intel Xeon).", "BoltzTraP2, band interpolation and Boltzmann transport, 4 runs (8 atoms, 8 bands): from 16 s to 37 s (both of those: 332 irreducible k-points) on 4 vCPUs (AMD EPYC), summing to 97 s.", "Together these used 41 vCPU-minutes."]}}